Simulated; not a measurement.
{"formula": "Rb3SmTm2Te6", "space_group": "C2/m", "property": "band gap", "method": {"name": "HSE06, without phonons or spin–orbit coupling, but for the values that name the coupling", "program": "our DFT code", "known_error": "In our tests on six semiconductors with 4f electrons in the core, HSE06's gap was narrower than the measured one, mostly an edge of absorption, by 0.35 eV on average and by up to 0.6."}, "notes": ["HSE06's band edges were sought on its k-mesh, at points where the ground state's bands lie at or near their edges, and where its own levels pointed to a narrower gap. So a place that symmetry doesn't fix is usually taken from those bands, and is only rough.", "Real 4f levels can lie within the gap, and absorb light below it.", "Coordinates of k are in the reciprocal axes of the conventional cell.", "The remaining notes are on the crystal's structure and ground state.", "Sm and Tm are calculated as trivalent, with their 4f electrons held in the core, so those moments and levels are left out. Their PAW files are pslibrary's, regenerated with an added f projector that was set by agreement with VASP.", "Sm's empty 4f level may really lie below the conduction band, and narrow the gap. Tm's empty 4f level may really lie below the conduction band, and narrow the gap.", "The ground state's values with spin–orbit coupling are our DFT code's without it, plus the changes that VASP finds in r²SCAN, since our DFT code can't add it with our PAW files that hold 4f electrons in the core."], "caution": "The crystal's structure or ground state is in some doubt; see the notes after the results.", "values": {"band_gap_eV": 1.95, "gap_type": "indirect", "valence_top_at": "Γ", "conduction_bottom_at": "zone-boundary point k = (0, 1, 0)", "least_direct_gap_eV": 2.63, "least_direct_gap_at": "near k = (0, 0.85, 0)", "band_gap_with_spin_orbit_eV": 1.65, "least_direct_gap_with_spin_orbit_eV": 2.5}, "structure": {"cell": {"a": 7.745, "b": 13.415, "c": 8.819, "beta": 107.03}, "sites": [["Rb", "2a", 0, 0, 0], ["Rb", "4g", 0, 0.3361, 0], ["Sm", "2d", 0, 0.5, 0.5], ["Tm", "4h", 0, 0.167, 0.5], ["Te", "4i", 0.2257, 0, 0.7003], ["Te", "8j", 0.2378, 0.3295, 0.7015]], "relaxed_in": "r²SCAN+rVV10", "starting_structure": "a calculated one from the Alexandria database"}, "ground_state": {"method": "r²SCAN+rVV10", "program": "our DFT code", "energy_above_hull_meV_per_atom": 0, "band_gap_eV": 1.59, "band_gap_with_spin_orbit_eV": 1.28, "magnetic_order_without_4f_moments": "none"}, "notes_on_the_results": {"notes": ["The gap with spin–orbit coupling is HSE06's, less the 0.30 eV that the coupling takes from the gap in VASP's r²SCAN on this structure. That is only an estimate, and may be too wide, since VASP's band edges weren't searched for. The least direct gap with it is estimated in the same way. The coupling can't be added in our DFT code, since our PAW files with 4f electrons in the core are only scalar-relativistic.", "The remaining notes are on the crystal's structure and ground state.", "The ground state's band edges weren't searched for again with spin–orbit coupling, so its gap with that may be too wide."]}, "run_times": {"this_property": ["Our DFT code, HSE06 single point with band energies (12 atoms, 3×3×3 k-mesh, bands at 8 k-points): 7.7 min on 16 vCPUs (Intel Xeon)."]}}